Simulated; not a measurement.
{"formula": "CeCo2Br8", "space_group": "C2/c", "property": "magnetic ordering temperature, exchange couplings and magnons", "method": {"name": "r²SCAN+U+rVV10 (U = 2.3 eV on Co) fit to collinear orders' energies, with a classical Monte Carlo", "program": "The DFT code and UppASD 6.0.2", "known_error": "On oxides and fluorides with a U it was mostly too low, and came within a quarter of the measured ordering temperature for 7 of 9 in our first test but only 1 of 11 in a second, where it gave 0.1 to 2 times the measured one, and it was far too high for a ferromagnetic iodide."}, "notes": ["These values belong to the calculated collinear order, which may well not be the real one, and another order would have others.", "The couplings are from the energies of collinear orders, with the relaxed crystal held. 19 runs were made, in cells of up to 44 atoms. The k-meshes have 18 to 36 points.", "The model leaves out anisotropy, which can hold a collinear order against a small gain.", "The Curie–Weiss temperature is much rougher than an ordering temperature, and can have the wrong sign where couplings compete.", "A coupling's neighbours are the number of such pairs that an atom of its first site has, on average.", "With the same couplings, quantum spins S would have mean-field and Curie–Weiss temperatures (S + 1)/S times as large as these classical ones.", "With a U the couplings and magnons may still be too strong. Classical spins order too low, which can hide that in the temperature.", "The remaining notes are on the crystal's structure and ground state.", "r²SCAN leaves the 4f electron of trivalent Ce at the Fermi level, which can make an insulator a metal. A partly filled 4f shell has several states in r²SCAN, and a calculation can end in one that is up to 0.1 eV per atom above the lowest.", "In our tests on five chlorides and bromides, the gap in r²SCAN with a U was up to 1.5 eV too narrow.", "r²SCAN+U+rVV10 can choose the wrong magnetic order, or give one to a crystal that really has none."], "caution": "Some of these results are doubtful; see the notes after them.", "structure": {"cell": {"a": 18.577, "b": 7.891, "c": 12.893, "beta": 133.1}, "sites": [["Ce", "4e", 0, -0.0197, 0.25], ["Co", "8f", 0.0902, 0.2683, 0.5307], ["Br", "8f", 0.0788, 0.2356, 0.2001], ["Br", "8f", 0.091, 0.2735, 0.7214], ["Br", "8f", 0.1699, 0.5119, 0.5552], ["Br", "8f", 0.167, 0.0077, 0.5412]], "relaxed_in": "r²SCAN+U+rVV10 (U = 2.3 eV on Co)", "starting_structure": "a calculated one from the Alexandria database"}, "values": {"neel_temperature_K": null, "mean_field_temperature_K": null, "curie_weiss_temperature_K": -3.8, "model_keeps_the_order": false, "magnon_bandwidth_meV": null, "mean_spins_with_what_they_induce_μB": {"Co": 3.0}, "chief_couplings": [{"pair": "Co–Co", "distance_Å": 4.65, "neighbours": 1, "spins": "opposed", "J_meV": 0.1}, {"pair": "Co–Co", "distance_Å": 5.12, "neighbours": 1, "spins": "opposed", "J_meV": -0.04}, {"pair": "Co–Co", "distance_Å": 5.52, "neighbours": 1, "spins": "parallel", "J_meV": 0.44}, {"pair": "Co–Co", "distance_Å": 6.08, "neighbours": 2, "spins": "parallel", "J_meV": 0.03}, {"pair": "Co–Co", "distance_Å": 6.51, "neighbours": 1, "spins": "opposed", "J_meV": -0.3}, {"pair": "Co–Co", "distance_Å": 6.79, "neighbours": 2, "spins": "opposed", "J_meV": 0.01}, {"pair": "Co–Co", "distance_Å": 7.41, "neighbours": 2, "spins": "opposed", "J_meV": -0.15}, {"pair": "Co–Co", "distance_Å": 7.71, "neighbours": 2, "spins": "opposed", "J_meV": -0.28}, {"pair": "Co–Co", "distance_Å": 7.89, "neighbours": 2, "spins": "parallel", "J_meV": -0.29}, {"pair": "Co–Co", "distance_Å": 8.31, "neighbours": 1, "spins": "parallel", "J_meV": 0.17}]}, "ground_state": {"method": "r²SCAN+U+rVV10", "program": "dft", "energy_above_hull_meV_per_atom": 104, "magnetic_order": "antiferromagnetic", "kind_of_order_is_decided_in_this_method": false}, "notes_on_the_results": {"notes": ["They are fitted to E = −Σ J e·e over pairs of unit vectors, so a positive J favours parallel spins. There are 11 couplings, out to 9.1 Å, which take in those of longer bonds. Of the couplings, 1 is too small to tell from none, and taken as none. The fit misses the energies by 0.01 meV per spin, where those energies span 2.0 meV per spin. One of the orders lies 0.19 meV per spin below the calculated order.", "All of one atom's couplings add up to: Co +1.18 meV. In such a sum each counts as positive where it favours this order. In the model, parallel spins lie 1.1 meV per spin above this order, with the structure held.", "Cooled in UppASD, the model ends in a spiral or canted state, 0.28 meV per spin below this order. That gain is 32.3% of the cooled state's energy. In that state the Co–Co pairs at 7.41 Å that are opposed in this order have a mean cosine of +0.31, and the Co–Co pairs at 7.89 Å that are parallel in this order have a mean cosine of −0.81.", "In a classical Monte Carlo (UppASD) the cooled state orders at 4.1 K, against 6.7 K in mean field. Since that state isn't the collinear order that was calculated, neither of its temperatures is given as a value.", "The remaining notes are on the crystal's structure and ground state.", "The crystal's relaxation moved far from the starting structure.", "The magnetic order is undecided, since the lowest states are too close to rank with confidence.", "Its Ce comes out tetravalent, with no moment, which is doubtful in a compound without N, O, F or Cl: in our tests Ce was trivalent in all 30 such compounds that had a gap and a measured structure, though most of their formulas ask for that. So the real crystal, if it exists, may have moments on Ce, and then a narrower gap or none, whatever the method's usual error."]}, "run_times": {"this_property": ["r²SCAN+U+rVV10 single point, 19 runs (spin-polarised): from 54 s (22 atoms, 36 k-points) to 2.9 min (44 atoms, 18 k-points) on 16 vCPUs (AMD EPYC), summing to 37 min.", "UppASD, classical Heisenberg Monte Carlo temperature scan with the model's ground state (4 spins and 30 couplings per cell, supercells of some thousands of spins): 39 s on 16 vCPUs (Intel Xeon).", "Together these used 10 vCPU-hours."]}}